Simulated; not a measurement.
{"formula": "Ba2MgGa4Al3", "space_group": "P-4m2", "property": "plasma frequency and Fermi velocity", "method": {"name": "r²SCAN", "program": "The DFT code and BoltzTraP2 26.3.1", "known_error": "In our tests on 28 metals, its plasma frequencies missed the measured ones by 13% in the median and were mostly too high, most of all in the magnets Fe and FeSn, at 1.7 and 2.6 times the measured."}, "notes": ["BoltzTraP2 interpolated the bands from 3915 irreducible k-points. The sums over the Fermi surface are at 300 K, without spin–orbit coupling. The plasma frequency is Drude's, unscreened. All electrons are taken to have one mean free path λ, which isn't calculated. Correlations that make electrons heavier are left out."], "structure": {"cell": {"a": 4.573, "c": 11.166}, "sites": [["Ba", "2g", 0, 0.5, 0.2588], ["Mg", "1a", 0, 0, 0], ["Ga", "1c", 0.5, 0.5, 0.5], ["Ga", "1d", 0, 0, 0.5], ["Ga", "2g", 0, 0.5, 0.8629], ["Al", "1b", 0.5, 0.5, 0], ["Al", "2g", 0, 0.5, 0.6259]], "relaxed_in": "r²SCAN", "starting_structure": "a calculated one from the Alexandria database"}, "values": {"plasma_frequency_eV": 3.69, "rms_fermi_velocity_1e5_m_per_s": 6.47, "resistivity_times_mean_free_path_1e-16_ohm_m2": 25.3, "lowest_plasma_frequency_eV": 2.23, "highest_plasma_frequency_eV": 4.23, "resistivity_times_mean_free_path_along_best_axis_1e-16_ohm_m2": 20.2, "resistivity_times_mean_free_path_along_worst_axis_1e-16_ohm_m2": 51.1}, "ground_state": {"method": "r²SCAN", "program": "dft", "energy_above_hull_meV_per_atom": 12, "magnetic_order": "none"}, "notes_on_the_results": {"notes": ["The plasma frequency is 4.23 eV in the ab plane and 2.23 along c, with a root mean square of 3.69. On their own k-mesh, these sums have 0.29 states per eV and atom at the Fermi level.", "The resistivity times λ is 20.2 × 10⁻¹⁶ Ω m² in the ab plane and 51.1 along c, with a harmonic mean of 25.3."]}, "run_times": {"this_property": ["r²SCAN single point with band energies (10 atoms, 196 k-points, bands at 40 k-points): 20 s on 4 vCPUs (AMD EPYC).", "r²SCAN single point with band energies, 11 runs (10 atoms, 196 k-points): from 10 s (bands at 98 k-points) to 67 s (bands at 1,958 k-points) on 16 vCPUs (AMD EPYC), summing to 5.2 min.", "BoltzTraP2, band interpolation and Boltzmann transport, 5 runs (10 atoms): from 4 s (5 bands, 40 irreducible k-points) to 24 s (6 bands, 1,440 irreducible k-points) on 4 vCPUs (AMD EPYC), summing to 50 s.", "BoltzTraP2, band interpolation and Boltzmann transport (10 atoms, 6 bands, 3,915 irreducible k-points): 2.8 min on 32 vCPUs (AMD EPYC).", "Together these used 3.0 vCPU-hours."]}}